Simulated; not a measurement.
{"formula": "SrMn2As2", "space_group": "I4/mmm", "property": "electronic permittivity and Born charges", "method": {"name": "HSE06 perturbation theory, with the ions held, on the structure from r²SCAN, in its magnetic order", "program": "dft", "known_error": "In our tests of HSE06 on 15 magnetic insulators, beside four in which it gave no value or didn't finish, the electronic permittivity was typically 6% from the measured one, and no crystal's mean error was much over 10%, except in two compounds of Eu, whose values were 20 and 51% too high."}, "notes": ["The indices and the reflectance, at normal incidence, hold well below the gap and above the vibrations, and the polarisability is by Clausius and Mossotti's relation. A single permittivity is a mean over directions, and the single index and the reflectance follow from the mean electronic permittivity. The principal indices are listed lowest first, and the birefringence is their spread.", "Tensors have x along a and y in the plane of a and b, and a Born tensor is that of the atom at its site's listed position, with a row for each direction of the field.", "The structure's stability wasn't tested in HSE06.", "The remaining notes are on the crystal's structure and ground state.", "r²SCAN can choose the wrong magnetic order, or give one to a crystal that really has none."], "caution": "Some of these results are doubtful; see the notes after them.", "structure": {"cell": {"a": 4.085, "c": 13.083}, "sites": [["Sr", "2a", 0, 0, 0], ["Mn", "4d", 0, 0.5, 0.25], ["As", "4e", 0, 0, 0.3651]], "relaxed_in": "r²SCAN", "starting_structure": "a calculated one from the Open Quantum Materials Database"}, "values": {"electronic_permittivity": 10.2, "refractive_index": 3.19, "principal_refractive_indices": [3.185, 3.185, 3.198], "birefringence": 0.013, "reflectance_below_the_gap": 0.273, "electronic_polarisability_Å3_per_formula_unit": 19.6, "electronic_permittivity_tensor": [[10.1, 0, 0], [0, 10.1, 0], [0, 0, 10.2]], "born_charges_e": [{"site": "Sr", "mean": 3.14, "tensor": [[2.84, 0, 0], [0, 2.84, 0], [0, 0, 3.73]]}, {"site": "Mn", "mean": 1.05, "tensor": [[1.41, 0, 0], [0, 1.41, 0], [0, 0, 0.32]]}, {"site": "As", "mean": -2.62, "tensor": [[-2.83, 0, 0], [0, -2.83, 0], [0, 0, -2.19]]}]}, "ground_state": {"method": "r²SCAN", "program": "dft", "energy_above_hull_meV_per_atom": 0, "magnetic_order": "antiferromagnetic"}, "notes_on_the_results": {"notes": ["Where the gap without exact exchange is narrow or closed, as it is here, HSE06's electronic permittivity can be far off.", "The remaining notes are on the crystal's structure and ground state.", "Without a U, the gap in r²SCAN of a compound with moments on an open d shell can be several times too narrow."]}, "run_times": {"this_property": ["HSE06 single point (5 atoms, 72 k-points, spin-polarised): 22 s on 16 vCPUs (AMD EPYC).", "HSE06 DFPT permittivity and Born charges with their ground state (5 atoms, 72 k-points, 864-point k-mesh for the field's response in a reduced basis, 2,048-point k-mesh for the sum of the electric susceptibility, 18-point k-mesh for the exact exchange in that response, spin-polarised): 9.2 min on 32 vCPUs (AMD EPYC).", "Together these used 5.0 vCPU-hours."]}}